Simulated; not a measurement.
{"formula": "In2O3", "space_group": "Ia-3", "property": "a dopant's or impurity's charge states, levels and formation energy", "of": {"defect": "Mg on In's site", "site": ["In", "24d", 0.2839, 0, 0.25]}, "series": ["Guests on In's site in In2O3 (Ia-3)", "Mg on In's site in different crystals"], "results": {"r²SCAN": {"method": {"name": "r²SCAN supercell at one k-point, searched from several starting structures in PBEsol, with more supplied afterwards, corrected for its size, and set against HSE06's band edges, with the energies of the states that are stable or nearly so from a larger supercell of 160 atoms", "program": "VASP 6.6.1 for the supercells and the alignment of the band edges, and our DFT code for the host's permittivities, gap in HSE06 and competing phases, with our own scripts for the search, the relaxations and the size correction", "known_error": "As it's run here, 23 levels of single acceptors were 0.20 eV from measured ones on average, or 48% of their mean depth, and mostly too deep. It gave no value for 1 more, which may be the harder ones. The tests of the method as it's run here weren't blind: the calculation, and our rules for which values count, were refined after results on those cases had been seen, though nothing was fitted to them. With earlier builds and no larger supercell, a blind test missed our pass mark on 15 acceptors, whose depths were 0.20 eV from measured ones on average (75% of the mean depth), and mostly too large. Formation energies were checked only for 8 interstitial 3d metals in Si, and were 0.43 eV (16%) from measured ones on average, and mostly too low.", "formation_energies": "They are VASP's, all raised by 0.13 eV, which is our DFT code's difference from it on single points at a charge of −1, each with its own elements. That is because VASP's PAW files here are lighter. At a charge of +2 the shifted energy still lies about 0.12 eV above our DFT code's."}, "values": {"host_band_gap_in_HSE06_eV": 2.6, "stable_charges": [1, -1], "further_charges_may_be_stable": true, "transition_levels": [{"charges": "+1/-1", "above_valence_band_eV": 1.14, "below_conduction_band_eV": 1.47}], "formation_energy_with_fermi_level_at_valence_band_top_eV": {"+1": 0.79, "-1": 3.07}, "formation_energy_with_fermi_level_in_mid_gap_eV": 1.76, "growth_for_these_energies": {"favours_the_defect": "most", "chemical_potentials_from_elements_at_0_K_eV": {"Mg": -4.85, "In": -2.98}, "in_equilibrium_with": ["O₂ gas at 1000 K and 1 bar", "solid MgO from the Materials Project"]}}, "bader_charges": {"method": "Bader's partition of r²SCAN's density in our DFT code, on VASP's structures and spins, in units of e. They are usually much smaller than formal charges.", "by_the_cell's_charge": {"+2": {"guest": 1.76, "atom_that_it_replaces": 1.95, "nearest_neighbours": [{"element": "O", "count": 6, "mean_charge": -1.06, "in_the_perfect_crystal": -1.3}]}, "+1": {"guest": 1.76, "atom_that_it_replaces": 1.95, "nearest_neighbours": [{"element": "O", "count": 6, "mean_charge": -1.16, "in_the_perfect_crystal": -1.3}]}, "−1": {"guest": 1.76, "atom_that_it_replaces": 1.95, "nearest_neighbours": [{"element": "O", "count": 6, "mean_charge": -1.36, "in_the_perfect_crystal": -1.3}]}}}, "second_code": {"method": "Our DFT code repeated the stable states in r²SCAN as single points on VASP's structures and spins, with its own PAW files and its own energies of the elements. It then searched each for a lower electronic state, with the spin free and the atoms held. The structures, the band edges, any change in a larger supercell and any hydrogen-like estimate are taken from the first calculation, so those aren't checked.", "levels_above_valence_band": {"(+1/−1)": {"VASP_eV": 1.14, "dft_eV": 1.15, "difference_as_percent_of_the_gap": 0.4}}, "formation_energy_from_the_elements_in_mid_gap": {"VASP_eV": -0.23, "dft_eV": -0.1, "difference_as_percent": 56.9}, "search_by_charge": {"+2": "It found no state more than 0.05 eV lower.", "+1": "It found no state more than 0.05 eV lower.", "−1": "It found no state more than 0.05 eV lower."}}}, "HSE06": {"method": {"name": "HSE06 supercell at one k-point, with the atoms relaxed from where r²SCAN left them after a search in PBEsol, and from the structures that were supplied afterwards, and corrected for its size, with r²SCAN's changes of energy in a larger supercell of 160 atoms", "program": "Our DFT code, after the semilocal runs in VASP 6.6.1, with our own scripts for the search, the relaxations and the size correction", "known_error": "As it's run here, 22 levels of single acceptors were 0.12 eV from measured ones on average, or 29% of their mean depth. It gave no value for 2 more, which may be the harder ones. The tests of the method as it's run here weren't blind: the calculation, and our rules for which values count, were refined after results on those cases had been seen, though nothing was fitted to them."}, "values": {"host_band_gap_eV": 2.61, "stable_charges": [1, -1], "further_charges_may_be_stable": true, "transition_levels": [{"charges": "+1/-1", "above_valence_band_eV": 1.22, "below_conduction_band_eV": 1.39}]}}, "DD-RSH-CAM": {"method": {"name": "DD-RSH-CAM supercell at one k-point, with the atoms relaxed from where r²SCAN left them after a search in PBEsol, and from the structures that were supplied afterwards, and corrected for its size, with r²SCAN's changes of energy in a larger supercell of 160 atoms", "program": "Our DFT code, after the semilocal runs in VASP 6.6.1, with our own scripts for the search, the relaxations and the size correction", "known_error": "As it's run here, 20 levels of single acceptors were 0.53 eV from measured ones on average, or 122% of their mean depth, and mostly too deep. We count that as a miss. It gave no value for 4 more, which may be the harder ones. The tests of the method as it's run here weren't blind: the calculation, and our rules for which values count, were refined after results on those cases had been seen, though nothing was fitted to them."}, "values": {"host_band_gap_eV": 3.68, "stable_charges": [1, -1], "further_charges_may_be_stable": true, "transition_levels": [{"charges": "+1/-1", "above_valence_band_eV": 2.08, "below_conduction_band_eV": 1.6}]}}}, "agreement": "The functionals r²SCAN, HSE06 and DD-RSH-CAM agree that this defect can turn positive (a donor level) or negative (an acceptor level), and that it is stable at a charge of +1 and −1. A level counts here however deep it is, and needn't dope the crystal. Further charges may be stable in each. The one level that can be compared is (+1/−1): r²SCAN, HSE06 and DD-RSH-CAM put it 44%, 47% and 57% of the way up their gaps, and differ by 13% of the gap. These results aren't independent: they share the structures that were supplied, the hybrids otherwise start from r²SCAN's structures and spins, or from each other's, and try no other charge, and r²SCAN takes HSE06's band edges.", "formation_energy_from_the_elements_in_mid_gap": {"about": "The guest comes from its element at 0 K, and any atom that it replaces returns to its own, so no compound limits their chemical potentials. The Fermi level is in the middle of HSE06's gap, and each method has its own lowest charge there. The elements have r²SCAN's structures and magnetic orders in each method, but for weak moments and moves worth under 0.05 eV, and any change that r²SCAN found in a larger supercell is added in each. Unless it's noted otherwise, the r²SCAN and rev-vdW-DF2 values are VASP's, shifted by our DFT code's difference from it on single points in r²SCAN. The HSE06 value comes from the same code and supercells as its levels, with no dispersion forces. The rev-vdW-DF2 value comes from single points in VASP on r²SCAN's structures and spins, at each charge within 0.5 eV of the lowest in r²SCAN. HSE06's and rev-vdW-DF2's formation energies haven't been checked against measurements.", "r²SCAN": {"program": "VASP, shifted towards our DFT code", "charge": -1, "energy_eV": -0.1}, "HSE06": {"program": "our DFT code", "charge": -1, "energy_eV": -0.21, "by_charge_with_fermi_level_at_valence_band_top_eV": {"+1": -1.34, "−1": 1.09}}, "rev-vdW-DF2": {"program": "VASP, shifted towards our DFT code", "charge": -1, "energy_eV": -0.49}, "agreement": {"on_the_sign": "too near zero to tell", "spread_eV": 0.39, "spread_as_percent_of_the_mean_size": 146}}, "explaining_quantities": {"about": "These are for the first supercell, and the charges that came out stable, except those whose energy is only an estimate. Each functional relaxes from the last one's structure, and stops once it's predicted to gain under 8 meV more (16 in r²SCAN, after its first step), so distances may be a few hundredths of an Å off its own minimum, or still the last one's. One k-point can split bonds that should be equal, by as much as 6% for a soft centre in a narrow gap, and so a splitting of that size doesn't show a real distortion. A guest's move off its site may be false too. Orbitals are Kohn–Sham ones at the supercell's one k-point, which misses the band edges, and count from that functional's own valence-band top with no correction for the cell's charge, so they aren't transition levels. The nearest atoms needn't all be bonded.", "host_band_edges_on_r²SCAN's_structure_with_the_mean_potentials_aligned": {"r²SCAN": {"valence_band_top_eV": 0.0, "conduction_band_bottom_eV": 1.66}, "HSE06": {"valence_band_top_eV": -0.75, "conduction_band_bottom_eV": 1.85}}, "host_static_permittivity_in_r²SCAN_principal_values": [10.5, 10.5, 10.5], "r²SCAN": {"moments_and_shares": "within VASP's atomic spheres", "nearest_atoms_of_the_replaced_atom_Å": {"O": [2.14, 2.14, 2.21, 2.21, 2.23, 2.23]}, "by_charge": {"+2": {"is_settled": false, "nearest_atoms_Å": {"O": [2.0, 2.01, 2.05, 2.09, 2.15, 2.18]}, "guest_off_its_site_Å": 0.36, "largest_move_of_a_host_atom_Å": 0.85, "the_cell's_moment_μB": 1, "moment_on_the_guest_μB": 0.0, "highest_filled_orbital": {"eV": -0.02, "percent_on_the_guest": 0}, "lowest_empty_orbital": {"eV": 0.39, "percent_on_the_guest": 0}}, "+1": {"nearest_atoms_Å": {"O": [2.05, 2.05, 2.09, 2.09, 2.11, 2.11]}, "guest_off_its_site_Å": 0.22, "largest_move_of_a_host_atom_Å": 0.73, "the_cell's_moment_μB": 0, "highest_filled_orbital": {"eV": 0.01, "percent_on_the_guest": 0}, "lowest_empty_orbital": {"eV": 2.45, "percent_on_the_guest": 0}}, "-1": {"nearest_atoms_Å": {"O": [2.08, 2.08, 2.17, 2.18, 2.2, 2.21]}, "guest_off_its_site_Å": 0.01, "largest_move_of_a_host_atom_Å": 0.07, "the_cell's_moment_μB": 0, "highest_filled_orbital": {"eV": 0.11, "percent_on_the_guest": 0}, "lowest_empty_orbital": {"eV": 2.67, "percent_on_the_guest": 0}}}}, "HSE06": {"moments_and_shares": "Hirshfeld's and Voronoi's, in our DFT code", "nearest_atoms_of_the_replaced_atom_Å": {"O": [2.14, 2.14, 2.2, 2.21, 2.22, 2.23]}, "by_charge": {"+2": {"is_settled": false, "nearest_atoms_Å": {"O": [2.0, 2.01, 2.07, 2.1, 2.16, 2.17]}, "guest_off_its_site_Å": 0.41, "largest_move_of_a_host_atom_Å": 0.87, "the_cell's_moment_μB": 1, "moment_on_the_guest_μB": 0.01, "highest_filled_orbital": {"eV": -0.01, "percent_on_the_guest": 0}, "lowest_empty_orbital": {"eV": 2.15, "percent_on_the_guest": 1}}, "+1": {"nearest_atoms_Å": {"O": [2.07, 2.07, 2.09, 2.09, 2.15, 2.15]}, "guest_off_its_site_Å": 0.22, "largest_move_of_a_host_atom_Å": 0.76, "the_cell's_moment_μB": 0, "highest_filled_orbital": {"eV": 0.0, "percent_on_the_guest": 0}, "lowest_empty_orbital": {"eV": 3.44, "percent_on_the_guest": 0}}, "-1": {"nearest_atoms_Å": {"O": [2.09, 2.09, 2.19, 2.19, 2.21, 2.22]}, "guest_off_its_site_Å": 0.01, "largest_move_of_a_host_atom_Å": 0.06, "the_cell's_moment_μB": 0, "highest_filled_orbital": {"eV": 0.11, "percent_on_the_guest": 0}, "lowest_empty_orbital": {"eV": 3.62, "percent_on_the_guest": 0}}}}, "DD-RSH-CAM": {"moments_and_shares": "Hirshfeld's and Voronoi's, in our DFT code", "nearest_atoms_of_the_replaced_atom_Å": {"O": [2.14, 2.14, 2.21, 2.21, 2.22, 2.22]}, "by_charge": {"+3": {"is_settled": false, "nearest_atoms_Å": {"O": [1.96, 1.98, 2.01, 2.05, 2.08, 2.22]}, "guest_off_its_site_Å": 0.47, "largest_move_of_a_host_atom_Å": 1.49, "the_cell's_moment_μB": 0, "highest_filled_orbital": {"eV": -0.08, "percent_on_the_guest": 0}, "lowest_empty_orbital": {"eV": 4.43, "percent_on_the_guest": 0}}, "+2": {"is_settled": false, "nearest_atoms_Å": {"O": [2.0, 2.0, 2.08, 2.11, 2.16, 2.17]}, "guest_off_its_site_Å": 0.43, "largest_move_of_a_host_atom_Å": 0.89, "the_cell's_moment_μB": 1, "moment_on_the_guest_μB": 0.01, "highest_filled_orbital": {"eV": 0.0, "percent_on_the_guest": 0}, "lowest_empty_orbital": {"eV": 4.0, "percent_on_the_guest": 1}}, "+1": {"nearest_atoms_Å": {"O": [2.07, 2.07, 2.09, 2.09, 2.17, 2.17]}, "guest_off_its_site_Å": 0.22, "largest_move_of_a_host_atom_Å": 0.77, "the_cell's_moment_μB": 0, "highest_filled_orbital": {"eV": 0.01, "percent_on_the_guest": 0}, "lowest_empty_orbital": {"eV": 4.55, "percent_on_the_guest": 0}}, "-1": {"nearest_atoms_Å": {"O": [2.1, 2.1, 2.2, 2.2, 2.21, 2.22]}, "guest_off_its_site_Å": 0.01, "largest_move_of_a_host_atom_Å": 0.06, "the_cell's_moment_μB": 0, "highest_filled_orbital": {"eV": 0.11, "percent_on_the_guest": 0}, "lowest_empty_orbital": {"eV": 4.72, "percent_on_the_guest": 0}}}}}, "structure": {"host": {"relaxed_in": "r²SCAN", "relaxed_by": "our DFT code", "cell": {"a": 10.157}, "sites": [["In", "8a", 0, 0, 0], ["In", "24d", 0.2839, 0, 0.25], ["O", "48e", 0.0954, 0.1401, 0.6322]], "starting_structure": "a measured one from the Crystallography Open Database"}, "defect_in_r²SCAN": {"supercell_vectors_Å": [[0.0, 0.0, -10.157], [0.0, 10.157, 0.0], [10.157, 0.0, 0.0]], "the_16_nearest_atoms_from_the_guest_by_charge_Å": {"+2, not settled": [["O", 0.74, -1.41, -1.22], ["O", 0.75, 1.43, 1.19], ["O", 0.4, -1.3, 1.54], ["O", 0.39, 1.33, -1.56], ["O", -2.04, -0.29, -0.62], ["O", -2.05, 0.63, 0.38], ["In", 1.79, -2.52, 0.32], ["In", 1.81, 0.01, 2.53], ["In", 1.81, 0.02, -2.55], ["In", 1.79, 2.55, -0.35], ["O", 3.15, 0.98, -1.11], ["In", -0.62, 2.27, 2.58], ["O", 3.18, -0.96, 1.1], ["In", -0.62, -2.24, -2.62], ["In", -0.69, -2.85, 2.53], ["In", -0.68, 2.88, -2.56]], "+1": [["O", 0.89, -1.41, -1.2], ["O", 0.89, 1.41, 1.2], ["O", -1.95, -0.52, -0.57], ["O", -1.95, 0.52, 0.57], ["O", 0.52, 1.32, -1.55], ["O", 0.52, -1.33, 1.55], ["In", 1.94, 0.01, -2.53], ["In", 1.94, -0.01, 2.53], ["In", 1.93, 2.52, -0.33], ["In", 1.93, -2.53, 0.33], ["In", -0.47, 2.24, 2.59], ["In", -0.47, -2.24, -2.59], ["O", 3.29, 0.96, -1.11], ["O", 3.29, -0.97, 1.11], ["In", -0.55, 2.87, -2.54], ["In", -0.55, -2.87, 2.54]], "-1": [["O", -1.5, -0.94, -1.08], ["O", -1.5, 0.94, 1.08], ["O", 0.75, -1.33, 1.55], ["O", 0.75, 1.34, -1.55], ["O", 1.23, -1.39, -1.18], ["O", 1.23, 1.4, 1.18], ["In", -0.32, -2.15, -2.49], ["In", -0.32, 2.16, 2.49], ["In", 2.17, -0.01, 2.51], ["In", 2.17, 0.01, -2.51], ["In", 2.17, -2.51, 0.34], ["In", 2.17, 2.51, -0.34], ["In", -2.84, 0.0, 2.5], ["In", -2.84, 0.01, -2.5], ["In", -2.84, -2.5, -0.35], ["In", -2.84, 2.51, 0.35]]}}}, "notes": {"on all the methods": ["Charges from +3 to −1 were calculated, in a supercell of 80 atoms whose images lie 10.2 Å apart. There, at one mean-value k-point, away from Γ, VASP relaxed 80 defect structures with PBEsol, and then, with r²SCAN, the best at each charge that the defect held. A relaxation stops, often at its first step in the second functional, once it is predicted to gain under 4 meV more in the first or 8 meV in the second (16 after its first step), and that gain is counted. One that runs out of steps may have up to 50 meV left. The size correction (after Kumagai and Oba) uses a static permittivity of 10.5. Of the structures in PBEsol, 28 began from random distortions on the reported site, at charges of +2, +1 and −1, and eleven of these came to no usable end. Where PBEsol left other forms near the best there, the lowest few were relaxed in r²SCAN too. That stage found no clearly lower state that is counted. After all that, one more structure on the reported site was supplied, since other runs of ours suggested a lower state or a further stable charge. At +2 there was one from a separate search of ours for the same defect, in r²SCAN and HSE06, whose moves of the atoms were copied from a wider supercell. That one was relaxed in r²SCAN in the first supercell and, if it was sound there, in the larger one, which decides. That lowered r²SCAN's own state by 0.63 eV at +2. No such find was supplied at other charges, whose changes in the larger supercell stay as they were. Any other site is compared with this one as it was before those finds. Each of two sites of In had its own search through the charges. The numbers here are for the site In2, on which the defect costs least in r²SCAN, to within 0.05 eV, at a charge of +1.", "The levels on the other site are only for information, and are from r²SCAN's energies in the first supercell, counted from HSE06's valence-band top. On In1 it costs 0.06 eV less in mid-gap, and has (+2/+1) at 0.31 eV; (+1/0) unsettled at 0.49 eV; (0/−1) at 0.87 eV.", "Only the nearest neighbours are listed, so longer bonds may be left out.", "An element's sites are numbered in the order in which the structure lists them.", "Every value leaves out spin–orbit coupling, which in r²SCAN hardly changes the host's gap.", "The host was relaxed with its symmetry kept. On a coarser k-mesh that both codes took, VASP's gap with the supercell's PAW files differs from our DFT code's in HSE06 by +0.003 eV (+0.1%), and in DD-RSH-CAM by −0.003 eV (−0.1%).", "DD-RSH-CAM's share of exact exchange comes from the electronic permittivity in r²SCAN, and wasn't made self-consistent. Fitted to the screening in the random-phase approximation on r²SCAN's bands, its inverse range is 1.40 Å⁻¹.", "The search can still miss a lower structure. In 91 settled defects of a random sample, twelve further random starting structures at each charge that they held lowered the least energy at some Fermi level by over 0.1 eV in 11, in r²SCAN's first supercell. The median of those falls was 0.4 eV (17% of the gap), and the largest 1.9 eV. Counting unstable charges too, 27 of 424 states fell by over 0.1 eV. This record's values include no such further random structures.", "To scale any error here, 0.1 eV is 3.8% of this crystal's gap in HSE06. The tests and other runs of ours that the methods' notes cite mostly used earlier builds of the programs."], "on r²SCAN": ["Aligned by the mean electrostatic potential, HSE06's valence-band top lies 0.75 eV below r²SCAN's, and its conduction-band bottom 0.19 eV above r²SCAN's, whose gap is 1.66 eV with the supercell's settings. Unless it is said below, a deep level stays put while those edges move, so its depth changes by that edge's shift.", "With r²SCAN, VASP also relaxed the states that are stable or nearly so in a larger supercell, of 160 atoms whose images lie 14.4 Å apart, and corrected them likewise. That changed their energies by +0.05 eV at +2, −0.01 eV at +1, 0.00 eV at 0, +0.06 eV at 0 with the hole trapped, −0.01 eV at 0 with the hole trapped in another way and +0.01 eV at −1. The results include those changes, while the structures and the relaxation that follows a capture are the first cell's. Any other charge takes the change of the nearest one that was repeated without a trapped carrier. Counting from the valence-band top, the first cell alone gave (+2/+1) at 0.36 eV; (+1/−1) at 1.13 eV. Not all of that is settled.", "The level (+1/−1) takes more than one electron at once (negative U), and there the charge 0 lies 0.13 eV higher with its hole self-trapped (and its self-interaction taken out).", "At a charge of −1, it has 6 O at 2.08 to 2.21 Å, where In had 6 O at 2.14 to 2.23 Å. At a charge of +1, it has 6 O at 2.05 to 2.11 Å, where In had 6 O at 2.14 to 2.23 Å, and 2 O atoms have moved 0.7 Å off their sites, and two O have formed a bond of 1.54 Å. At a charge of +2, with one unpaired electron and 82% of the atoms' spin on two O, it has 6 O at 2.00 to 2.18 Å, where In had 6 O at 2.14 to 2.23 Å, and lies 0.4 Å off the site, and 2 O atoms have moved 0.8 to 0.9 Å off their sites, and two O have formed a bond of 1.35 Å.", "The following capture's numbers are only for information, and aren't settled, since one of its two states is never stable. At a charge of 0 the defect can capture an electron from the conduction-band bottom, which frees 1.59 eV. The atoms then move, by 2.3 amu^½ Å in mass-weighted distance, and give 0.99 eV to phonons, so the emission peaks at 0.61 eV. Of that relaxation, 0.28 eV is the correction for the cell's size, mostly for the ions' polarisation beyond it. The motion and its forces are only those within the cell. By the forces that set off that motion, the phonons' mean energy is 48 meV, and so the Huang–Rhys factor is 20. That makes the band 0.51 eV wide at half its height in the cold, and 0.60 eV at 300 K. The two states' parabolas cross 0.09 eV up, which is the classical barrier to capture without light. Any error in HSE06's gap passes into these energies. This capture is at the level (0/−1), 1.01 eV above the valence-band top and 1.59 eV below the conduction-band bottom. That isn't among the levels above, since the state at a charge of 0 misses being stable by 0.13 eV where it comes nearest. In that state the hole traps itself. 55% of its orbital is on one O, with 19% on another O nearby. The first O's bond to Mg, of 2.08 Å, hardly changes, and its 3 bonds to In, of 2.17 to 2.21 Å, lengthen by between 0.08 and 0.28 Å. The O moves 0.21 Å relative to those neighbours.", "At a charge of +2 the last hole lies on the host, is repelled by the defect, and is bound by less than the valence-band top moves from r²SCAN to HSE06, so that charge isn't counted. Whether a charge more positive than +1 is stable isn't known, since that turns on an energy that this method can't give.", "These numbers aren't settled, and are only for information. With the Fermi level at the valence-band top, the formation energy came out at 0.49 eV at a charge of +2. Counted from the valence-band top, the runs put the level (+2/+1) at 0.30 eV.", "With the Fermi level at the valence-band top, the formation energy is 2.06 eV at a charge of 0. By these runs that charge is never stable.", "O₂ is taken as no richer than at 1000 K and 1 bar, and all else is at 0 K.", "HSE06 often makes so wide a gap too narrow, by a few tenths of an eV or, in the widest, by over 2 eV, so levels may lie further from one edge or both than is given, and one just inside the true gap may be missed. The edges' error also passes into the formation energies of charged states, and of those with a shallow or localised carrier.", "The chemical potentials rest on energies at 0 K in r²SCAN, by our DFT code, of the elements, the host and any competing phases, each relaxed within its symmetry and searched for lower magnetic states in small cells. Those phases were picked from lists of known and predicted crystals by earlier calculations and learned potentials' estimates, so one may have been missed. Unmeasured cells that seem to be only the host with a little of the guest weren't counted.", "Between the charges +2 and +1 this Mg's Bader charge changes by only 0.01 e, so the carriers that make that difference probably lie mostly on the host's atoms.", "Between the charges +1 and −1 this Mg's Bader charge changes by only 0.01 e, so the carriers that make that difference probably lie mostly on the host's atoms.", "This Mg has no valence electron left to give once the defect's charge is −1, so at +1 the further holes are on the host's atoms."], "on HSE06": ["Our DFT code then relaxed the perfect cell and seven of the defect's structures in HSE06, on the same lattice. The perfect cell's atoms hardly moved. The valence-band top and the gap of 2.61 eV are HSE06's by our DFT code for the crystal's own cell, whose atoms were relaxed likewise, but on a k-mesh and with its symmetry kept. That hardly changed the gap.", "A charge of +2 isn't counted, since in r²SCAN the last carrier at +2 lies on the host, and is repelled by the defect.", "At each structure's end our DFT code searched for a lower electronic state, with the net spin free. The atoms were held in that search, so it can miss a state that is lower only once they have moved. For the states that count it found none more than 0.03 eV lower.", "Last, this hybrid relaxed the defect straight from each supplied structure. At +2 that gave the state that counts, whose gain on relaxing is from there.", "With r²SCAN, VASP also relaxed the states that are stable or nearly so in a larger supercell, of 160 atoms whose images lie 14.4 Å apart, and corrected them likewise. That changed their energies by +0.05 eV at +2, −0.01 eV at +1, −0.01 eV at 0 and +0.01 eV at −1. HSE06 wasn't run in that cell, and its energies at those charges are given the same changes. Any other charge takes the change of the nearest one that was repeated without a trapped carrier. Where its own hole is spread and not trapped, that state takes the change of the one without it.", "As the Fermi level rises through the gap, the defect's charge seems to go from +2 to +1, then −1. (+2/+1) isn't settled, and came out 0.47 eV above the valence-band top and 2.13 eV below the conduction-band bottom. (+1/−1) lies 1.22 eV above the valence-band top and 1.39 eV below the conduction-band bottom. It takes more than one electron at once (negative U), and there the charge 0 lies 0.41 eV higher.", "Counting from the valence-band top, the study from r²SCAN's energies, in the same gap, has (+2/+1) at 0.30 eV; (+1/−1) at 1.14 eV. Not all of that study's levels are settled.", "At a charge of −1, it has 6 O at 2.09 to 2.22 Å, where In had 6 O at 2.14 to 2.23 Å. At a charge of +1, it has 6 O at 2.07 to 2.15 Å, where In had 6 O at 2.14 to 2.23 Å, and 2 O atoms have moved 0.8 Å off their sites, and two O have formed a bond of 1.49 Å. At a charge of +2, with one unpaired electron and 92% of the atoms' spin on two O, it has 6 O at 2.00 to 2.17 Å, where In had 6 O at 2.14 to 2.23 Å, and lies 0.4 Å off the site, and 2 O atoms have moved 0.9 Å off their sites, and two O have formed a bond of 1.32 Å.", "At a charge of +3 it can rearrange, but the best such structure that was found misses being stable by 0.36 eV where it comes nearest: it has 6 O at 1.96 to 2.19 Å, where In had 6 O at 2.14 to 2.23 Å, and lies 0.5 Å off the site, and one O atom has moved 1.5 Å off its site, and two O have formed a bond of 1.43 Å.", "The defect's own relaxation in HSE06 gained 1.93 eV at +3, 0.18 eV at +2, 0.06 eV at +1, 0.03 eV at 0 and 0.02 eV at −1.", "The following capture's numbers are only for information, and aren't settled, since one of its two states isn't counted as stable. At a charge of 0 the defect can capture an electron from the conduction-band bottom, which frees 1.80 eV. The atoms then move, by 2.4 amu^½ Å in mass-weighted distance, and give 1.20 eV to phonons, so the emission peaks at 0.60 eV. Of that relaxation, 0.28 eV is the correction for the cell's size, mostly for the ions' polarisation beyond it. The motion and its forces are only those within the cell. By the forces that set off that motion, the phonons' mean energy is 49 meV, and so the Huang–Rhys factor is 24. That makes the band 0.57 eV wide at half its height in the cold, and 0.66 eV at 300 K. The two states' parabolas cross 0.07 eV up, which is the classical barrier to capture without light. Any error in HSE06's gap passes into these energies. This capture is at the level (0/−1), 0.81 eV above the valence-band top and 1.80 eV below the conduction-band bottom. That isn't among the levels above, since the state at a charge of 0 misses being stable by 0.41 eV where it comes nearest. In that state, with one unpaired electron and 66% of the atoms' spin on one O, it has 6 O at 2.09 to 2.18 Å, where In had 6 O at 2.14 to 2.23 Å.", "HSE06 often makes so wide a gap too narrow, by a few tenths of an eV or, in the widest, by over 2 eV, so levels may lie further from one edge or both than is given, and one just inside the true gap may be missed.", "The search can miss holes that are trapped on separate anions, and the hybrid was given a further start for them only where its notes say so, on one choice of atoms. So a state with several holes may lie lower than any here, by some tenths of an eV or more, which would move or add levels on the valence band's side.", "This Mg has no valence electron left to give once the defect's charge is −1, so at +1 the further holes are on the host's atoms."], "on DD-RSH-CAM": ["Our DFT code then relaxed the perfect cell and seven of the defect's structures in DD-RSH-CAM, on the same lattice. The perfect cell's atoms moved by up to 0.01 Å, which gained 0.03 eV, and the defect's structures were given the same moves beforehand. The valence-band top and the gap of 3.68 eV are DD-RSH-CAM's by our DFT code for the crystal's own cell, whose atoms were relaxed likewise, but on a k-mesh and with its symmetry kept. That hardly changed the gap. DD-RSH-CAM's share of exact exchange falls from 100% at short range to 23% at long range, which is the inverse of the crystal's electronic permittivity, and is half way between at 0.3 Å.", "A charge of +3 or +2 isn't counted, since in r²SCAN the last carrier at +2 lies on the host, and is repelled by the defect.", "At each structure's end our DFT code searched for a lower electronic state, with the net spin free. The atoms were held in that search, so it can miss a state that is lower only once they have moved. For the states that count it found none more than 0.03 eV lower.", "Last, this hybrid relaxed the defect straight from each supplied structure. At +2 that gave the state that counts, whose gain on relaxing is from there.", "With r²SCAN, VASP also relaxed the states that are stable or nearly so in a larger supercell, of 160 atoms whose images lie 14.4 Å apart, and corrected them likewise. That changed their energies by +0.05 eV at +2, −0.01 eV at +1, −0.01 eV at 0 and +0.01 eV at −1. DD-RSH-CAM wasn't run in that cell, and its energies at those charges are given the same changes. Any other charge takes the change of the nearest one that was repeated without a trapped carrier. Where its own hole is spread and not trapped, that state takes the change of the one without it.", "As the Fermi level rises through the gap, the defect's charge seems to go from +3 to +2, then +1, then −1. (+3/+2) isn't settled, and came out 0.41 eV above the valence-band top and 3.26 eV below the conduction-band bottom. (+2/+1) isn't settled, and came out 1.52 eV above the valence-band top and 2.16 eV below the conduction-band bottom. (+1/−1) lies 2.08 eV above the valence-band top and 1.60 eV below the conduction-band bottom. It takes more than one electron at once (negative U), and there the charge 0 lies 0.23 eV higher.", "Counting from the valence-band top, the study from r²SCAN's energies, in HSE06's gap of 2.6 eV, has (+2/+1) at 0.30 eV; (+1/−1) at 1.14 eV. That puts (+2/+1) 2.30 eV and (+1/−1) 1.47 eV below HSE06's conduction-band bottom. Not all of that study's levels are settled.", "At a charge of −1, it has 6 O at 2.10 to 2.22 Å, where In had 6 O at 2.14 to 2.22 Å. At a charge of +1, it has 6 O at 2.07 to 2.17 Å, where In had 6 O at 2.14 to 2.22 Å, and 2 O atoms have moved 0.8 Å off their sites, and two O have formed a bond of 1.48 Å. At a charge of +2, with one unpaired electron and 95% of the atoms' spin on two O, it has 6 O at 2.00 to 2.17 Å, where In had 6 O at 2.14 to 2.22 Å, and lies 0.4 Å off the site, and 2 O atoms have moved 0.9 Å off their sites, and two O have formed a bond of 1.30 Å. At a charge of +3, it has 6 O at 1.96 to 2.22 Å, where In had 6 O at 2.14 to 2.22 Å, and lies 0.5 Å off the site, and one O atom has moved 1.5 Å off its site, and two O have formed a bond of 1.41 Å.", "The defect's own relaxation in DD-RSH-CAM gained 3.11 eV at +3, 0.23 eV at +2, 0.13 eV at +1, 0.14 eV at 0 and 0.05 eV at −1.", "The following capture's numbers are only for information, and aren't settled, since one of its two states isn't counted as stable. At a charge of 0 the defect can capture an electron from the conduction-band bottom, which frees 1.83 eV. The atoms then move, by 3.2 amu^½ Å in mass-weighted distance, and give 1.59 eV to phonons, so the emission peaks at 0.23 eV. Of that relaxation, 0.30 eV is the correction for the cell's size, mostly for the ions' polarisation beyond it. The motion and its forces are only those within the cell. By the forces that set off that motion, the phonons' mean energy is 46 meV, and so the Huang–Rhys factor is 35. That makes the band 0.64 eV wide at half its height in the cold, and 0.76 eV at 300 K. The two states' parabolas cross 0.01 eV up, which is the classical barrier to capture without light. Any error in DD-RSH-CAM's gap passes into these energies. This capture is at the level (0/−1), 1.85 eV above the valence-band top and 1.83 eV below the conduction-band bottom. That isn't among the levels above, since the state at a charge of 0 misses being stable by 0.23 eV where it comes nearest. In that state, with one unpaired electron and 83% of the atoms' spin on one O, it has 6 O at 2.10 to 2.20 Å, where In had 6 O at 2.14 to 2.22 Å.", "In our tests on oxides of Zn, Cd or main-group metals, DD-RSH-CAM's gap was usually wider than the measured one, in nine of them by 0.7 eV on average. So this gap may be too wide, and levels may lie nearer one edge or both than is given.", "The search can miss holes that are trapped on separate anions, and the hybrid was given a further start for them only where its notes say so, on one choice of atoms. So a state with several holes may lie lower than any here, by some tenths of an eV or more, which would move or add levels on the valence band's side.", "This Mg has no valence electron left to give once the defect's charge is −1, so at +1 and +3 the further holes are on the host's atoms."]}, "run_times": ["HSE06 single point, with a search for lower states, in our DFT code, 2 runs (80 atoms): 14 to 15 s each on one H100.", "HSE06 relaxation, with a search for lower states, in our DFT code, 6 runs (80 atoms): 13 to 50 s each on one H200.", "HSE06 band edges of the host in our DFT code (40 atoms): 54 s on 16 vCPUs (AMD EPYC).", "HSE06 relaxation of the host's own cell in our DFT code (40 atoms): 105 s on 8 vCPUs (AMD EPYC).", "HSE06 band edges of the host in our DFT code (40 atoms): 225 s on 8 vCPUs (Intel Xeon).", "HSE06 relaxation, with a search for lower states, in our DFT code, 2 runs (80 atoms): 22 to 31 s each on one H100.", "DD-RSH-CAM single point, with a search for lower states, in our DFT code (80 atoms): 454 s on 8 vCPUs (AMD EPYC).", "DD-RSH-CAM relaxation, with a search for lower states, in our DFT code (80 atoms): 398 s on 8 vCPUs (AMD EPYC).", "DD-RSH-CAM band edges of the host in our DFT code (40 atoms): 102 s on 16 vCPUs (AMD EPYC).", "DD-RSH-CAM relaxation of the host's own cell in our DFT code (40 atoms): 226 s on 8 vCPUs (Intel Xeon).", "DD-RSH-CAM band edges of the host in our DFT code (40 atoms): 318 s on 8 vCPUs (AMD EPYC).", "DD-RSH-CAM relaxation, with a search for lower states, in our DFT code, 3 runs (80 atoms): 26 to 71 s each on one H200.", "DD-RSH-CAM relaxation, with a search for lower states, in our DFT code, 4 runs (80 atoms): 31 to 79 s each on one H100.", "DD-RSH-CAM single point, with a search for lower states, in our DFT code (80 atoms): 13 s on one H200.", "HSE06 single point of a reference in our DFT code, 2 runs (1 to 2 atoms): 24 to 26 s each on 8 vCPUs (AMD EPYC).", "r²SCAN single point, with a search for lower states, in our DFT code, 4 runs (80 atoms): 42 to 136 s each on 8 vCPUs (AMD EPYC, AMD EPYC 9755).", "r²SCAN single point of a reference in our DFT code, 2 runs (1 to 2 atoms): 4 s each on 8 vCPUs (AMD EPYC).", "G₀W₀ of the host in our DFT code (40 atoms): 22 s on 16 vCPUs (AMD EPYC).", "G₀W₀ of a doped supercell in our DFT code (80 atoms): 486 s on 16 vCPUs (AMD EPYC 9755)."]}